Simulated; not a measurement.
{"material": "amorphous Si₀.₈Sc₀.₂O₁.₆₃N₀.₁₈ on monolayer WS₂", "family": "amorphous insulators on monolayer channels", "design": {"channel": "WS2", "host": "Si", "guest": "Sc", "share": 0.2, "nitrogen": 0.1}, "what": "one periodic stack of amorphous Si₀.₈Sc₀.₂O₁.₆₃N₀.₁₈ and monolayer WS₂, with two interfaces", "formula": "Sc9W12H8N9O76S24Si36", "method": "A stack is periodic, with one perfect trigonal prismatic sheet of 12 formula units between the two faces of a film of the insulator. The film was melted and quenched alone by the learned potential PET-MAD, with every mass set to 25 u, and four hydrogens on each face, which extra anions balance (two H₂O in an oxide). Restraints kept it within 21 Å, the anions apart, and each hydrogen on an anion near its face. That potential, with D3's dispersion, laid the sheet on the film and set the stack's height. Then r²SCAN+rVV10 relaxed its atoms for up to about eight steps at Γ, and r²SCAN at one other k-point lined up the sheet and the film's middle by the potentials at their atoms. The insulator's edges are medians over 6 cells of the glass alone, which PET-MAD quenched and r²SCAN relaxed. They are from PBE0 with 1/ε∞ of exact exchange, in one snapshot of PET-MAD's zero-point and 300 K vibrations. The sheet is cut from the 2H crystal, as r²SCAN+rVV10 relaxes that. Its edges are the free sheet's in HSE06, each moved as spin–orbit coupling moves r²SCAN's. The code is our DFT code, but for the crystal, the spin–orbit shifts and the glass's ε∞, which are VASP's.", "check_against_measurements": {"summary": "This method failed its check, against 20 barriers for holes by photoemission on MoS₂ and WS₂ of one or more layers. A change of insulator was 1.31 eV off (root mean square), where 0.5 was allowed and predicting no change gives 1.28. The values were 1.0 eV off, and the worst, one each of TiO₂ and ZnO, 2.5 eV. Three changes of channel on silica were 0.95 eV off, against 0.57. Six conduction edges by internal photoemission were from 0.4 eV too low to 1.4 eV too high. These figures are from before hydrogen was tethered to the anions in the melt. The channel's gap, which the barrier for electrons subtracts, is unchecked, as are the density, the permittivity and the bonds.", "properties": {}}, "caveats": ["The barriers rest on the dipoles of the film's faces, which the potential and the assumed amount of hydrogen set, and the standard errors leave that out. The potential feels no long-range field, and nothing keeps a film unpolarised. So a stack's barriers are for the film's middle, between faces whose own can differ by 2 eV. An insulator that is grown on a sheet may meet it quite differently, and its screening of the sheet's gap isn't included.", "A stack has a gap if r²SCAN gives it over 0.3 eV at its one k-point. The others are averaged in, and the mean is unsound if they are the majority.", "By our own rule, a cell is partly crystallised if its cations' strongest Bragg peak is over half a perfect crystal's. Glassy ones have 0.15 to 0.4 of it, and some lie between.", "The hybrid's gaps of these glasses can miss those of real films by about 2 eV either way. Silica's is 9.9 eV against a measured 8.9 (Afanas'ev and Stesmans, 2000).", "The quick quench leaves defects in some films, such as molecules of water, or silicon with under four anions."], "against_photoemission": "This very pair wasn't compared. In the check's SiO₂ on monolayer WS₂, the barrier for holes is 0.97 eV above one group's measured value. In the check's SiO₂ on multilayer WS₂, the insulator's conduction edge over the channel's valence edge is 0.59 eV above one group's measured value, and the barrier for holes is 0.85 eV above one group's measured value. Nitrogen moves the valence edge, and this design may miss by another amount.", "this_stack": {"electron_barrier_ev": 2.913, "hole_barrier_ev": 2.416, "r2scan_gap_at_one_k_point_ev": 1.832}, "mean_of_all_stacks": {"electron_barrier_ev": 2.322, "hole_barrier_ev": 3.002, "percent_with_a_gap": 93.75}, "partly_crystallised": false, "strongest_bragg_peak_of_the_cations": 0.248, "closest_pair_across_without_hydrogen": {"atoms": "S–O", "angstrom": 2.93}, "hydrogens_on_no_anion": 0, "oxygens_with_two_or_more_hydrogens": 0, "silicons_with_under_four_anions": 0, "quench_ps": 14.1, "structure_from_learned_potential": {"lattice_angstrom": [[10.97, 0.0, 0.0], [-5.485, 9.5, 0.0], [0.0, 0.0, 28.147]], "sites_fractional": [["W", 0.1444, 0.6274, 0.0492], ["S", 0.8114, 0.2942, 0.994], ["S", 0.8112, 0.2924, 0.1045], ["W", 0.3105, 0.9605, 0.0486], ["S", 0.9746, 0.6247, 0.9951], ["S", 0.9779, 0.6275, 0.1051], ["W", 0.1448, 0.1271, 0.0487], ["S", 0.8125, 0.794, 0.9931], ["S", 0.8106, 0.7952, 0.1042], ["W", 0.3108, 0.4609, 0.0484], ["S", 0.9786, 0.1279, 0.993], ["S", 0.9776, 0.1269, 0.104], ["W", 0.4772, 0.7937, 0.0477], ["S", 0.1438, 0.4611, 0.9932], ["S", 0.1449, 0.4608, 0.1042], ["W", 0.478, 0.2942, 0.0488], ["S", 0.1438, 0.9603, 0.9933], ["S", 0.1454, 0.9618, 0.1046], ["W", 0.6447, 0.6281, 0.0486], ["S", 0.3117, 0.2942, 0.993], ["S", 0.3114, 0.295, 0.104], ["W", 0.8115, 0.9603, 0.0481], ["S", 0.478, 0.6268, 0.9925], ["S", 0.477, 0.6281, 0.1036], ["W", 0.6445, 0.1268, 0.0486], ["S", 0.3095, 0.7938, 0.9929], ["S", 0.3125, 0.795, 0.104], ["W", 0.8103, 0.4595, 0.0498], ["S", 0.4784, 0.1281, 0.9932], ["S", 0.4782, 0.1273, 0.104], ["W", 0.978, 0.7945, 0.0493], ["S", 0.6457, 0.4608, 0.9937], ["S", 0.6434, 0.4614, 0.1044], ["W", 0.9783, 0.294, 0.0489], ["S", 0.6451, 0.9614, 0.9924], ["S", 0.6439, 0.9588, 0.1028], ["O", 0.3755, 0.4851, 0.7678], ["Sc", 0.2724, 0.4841, 0.2753], ["Si", 0.0525, 0.3584, 0.457], ["Si", 0.0674, 0.7847, 0.4184], ["O", 0.6269, 0.3392, 0.4271], ["Si", 0.6188, 0.8643, 0.3929], ["N", 0.8585, 0.9602, 0.642], ["O", 0.0526, 0.4195, 0.5821], ["O", 0.7904, 0.4887, 0.2733], ["O", 0.3532, 0.7752, 0.6906], ["Si", 0.5282, 0.3876, 0.4028], ["O", 0.4983, 0.4819, 0.8479], ["O", 0.2141, 0.976, 0.5272], ["O", 0.1591, 0.3159, 0.4302], ["N", 0.157, 0.6661, 0.7585], ["O", 0.2696, 0.108, 0.2958], ["O", 0.3065, 0.885, 0.6009], ["O", 0.6277, 0.9475, 0.7296], ["Si", 0.3011, 0.7743, 0.7871], ["N", 0.7626, 0.7491, 0.312], ["O", 0.397, 0.9414, 0.7622], ["O", 0.9056, 0.8537, 0.7456], ["Si", 0.3578, 0.9093, 0.3683], ["O", 0.779, 0.996, 0.2682], ["Si", 0.9396, 0.7906, 0.3207], ["O", 0.0298, 0.8855, 0.4524], ["Si", 0.8887, 0.8428, 0.6102], ["N", 0.0425, 0.6438, 0.4448], ["O", 0.2611, 0.8323, 0.2364], ["Si", 0.8143, 0.9268, 0.3127], ["O", 0.2082, 0.2458, 0.87], ["Si", 0.0094, 0.4151, 0.638], ["Sc", 0.8819, 0.5973, 0.8705], ["O", 0.0551, 0.8971, 0.6031], ["O", 0.6515, 0.3024, 0.2025], ["O", 0.643, 0.1268, 0.4994], ["Sc", 0.9864, 0.7014, 0.7537], ["O", 0.833, 0.4113, 0.529], ["N", 0.0679, 0.7601, 0.9], ["O", 0.844, 0.5418, 0.7982], ["O", 0.6268, 0.7043, 0.7973], ["Si", 0.915, 0.1226, 0.6189], ["N", 0.9051, 0.49, 0.6231], ["O", 0.5998, 0.0471, 0.8406], ["O", 0.9164, 0.3292, 0.4282], ["O", 0.2477, 0.3106, 0.5174], ["Si", 0.458, 0.4161, 0.7942], ["O", 0.6045, 0.9081, 0.5375], ["O", 0.813, 0.1095, 0.5728], ["Sc", 0.4939, 0.1178, 0.8104], ["O", 0.4678, 0.5529, 0.2958], ["N", 0.0603, 0.7205, 0.6832], ["Sc", 0.4982, 0.9106, 0.4771], ["O", 0.1271, 0.2575, 0.2879], ["Sc", 0.7509, 0.859, 0.7032], ["O", 0.5416, 0.2801, 0.2878], ["O", 0.5654, 0.757, 0.8753], ["Si", 0.9617, 0.4976, 0.5639], ["O", 0.9368, 0.2169, 0.215], ["O", 0.8438, 0.9562, 0.8209], ["O", 0.3763, 0.2479, 0.7985], ["O", 0.8246, 0.6972, 0.6428], ["O", 0.2369, 0.8995, 0.4028], ["Si", 0.4752, 0.9269, 0.7123], ["N", 0.2872, 0.0399, 0.8533], ["Si", 0.1475, 0.6517, 0.4878], ["O", 0.7511, 0.2262, 0.2721], ["O", 0.0351, 0.744, 0.2884], ["Si", 0.1811, 0.7335, 0.2822], ["Si", 0.2791, 0.303, 0.4601], ["Si", 0.1709, 0.8675, 0.8575], ["O", 0.5646, 0.6871, 0.7076], ["O", 0.5739, 0.105, 0.591], ["O", 0.7514, 0.6692, 0.879], ["Si", 0.7239, 0.4347, 0.7605], ["Si", 0.6855, 0.3263, 0.2596], ["Si", 0.124, 0.1018, 0.284], ["O", 0.0234, 0.0519, 0.512], ["O", 0.4306, 0.7402, 0.7851], ["O", 0.1061, 0.0877, 0.795], ["Sc", 0.6485, 0.9197, 0.8154], ["O", 0.4856, 0.0449, 0.6757], ["Si", 0.0864, 0.2165, 0.5351], ["Si", 0.1787, 0.6702, 0.6979], ["O", 0.8124, 0.4173, 0.8975], ["Si", 0.0928, 0.246, 0.226], ["O", 0.2688, 0.7988, 0.8402], ["O", 0.2198, 0.3947, 0.211], ["Si", 0.1346, 0.0113, 0.4858], ["O", 0.6543, 0.2709, 0.7719], ["O", 0.4351, 0.4148, 0.4428], ["O", 0.2846, 0.789, 0.3289], ["O", 0.5929, 0.4647, 0.7608], ["O", 0.9628, 0.7549, 0.3736], ["O", 0.8121, 0.8101, 0.5586], ["Si", 0.5961, 0.6263, 0.3332], ["Si", 0.9004, 0.6068, 0.6609], ["Si", 0.2357, 0.1492, 0.8329], ["O", 0.4868, 0.9017, 0.3989], ["O", 0.1346, 0.5152, 0.6747], ["Si", 0.6165, 0.6482, 0.8531], ["Si", 0.7802, 0.1227, 0.2388], ["Sc", 0.7878, 0.9191, 0.5116], ["O", 0.751, 0.9674, 0.3595], ["O", 0.4475, 0.0597, 0.3427], ["O", 0.5455, 0.7123, 0.3691], ["Si", 0.9639, 0.9355, 0.7964], ["O", 0.0664, 0.1837, 0.5911], ["O", 0.311, 0.7807, 0.4894], ["Sc", 0.7676, 0.3302, 0.4662], ["Si", 0.4311, 0.0388, 0.6219], ["O", 0.985, 0.2518, 0.5037], ["Si", 0.4188, 0.1816, 0.324], ["O", 0.6623, 0.875, 0.4488], ["O", 0.9306, 0.248, 0.6543], ["O", 0.0783, 0.6469, 0.5415], ["O", 0.1605, 0.5795, 0.2745], ["O", 0.3314, 0.1085, 0.6108], ["O", 0.0309, 0.8326, 0.8176], ["O", 0.6169, 0.5221, 0.3685], ["O", 0.4079, 0.2688, 0.3676], ["O", 0.1027, 0.1012, 0.2253], ["Si", 0.6602, 0.0739, 0.552], ["N", 0.9894, 0.9696, 0.3132], ["Si", 0.2121, 0.9581, 0.5844], ["O", 0.1571, 0.5076, 0.482], ["O", 0.6594, 0.0525, 0.1988], ["Si", 0.493, 0.6483, 0.7581], ["O", 0.8117, 0.5186, 0.711], ["O", 0.2507, 0.1427, 0.4554], ["H", 0.6268, 0.1146, 0.1874], ["H", 0.6379, 0.3698, 0.1848], ["H", 0.8899, 0.5282, 0.2683], ["H", 0.2454, 0.9094, 0.2302], ["H", 0.5684, 0.7722, 0.9092], ["H", 0.7937, 0.3223, 0.8962], ["H", 0.1219, 0.7401, 0.9251], ["H", 0.2557, 0.2648, 0.9002]]}, "structure_after_r2scan": {"lattice_angstrom": [[10.97, 0.0, 0.0], [-5.485, 9.5, 0.0], [0.0, 0.0, 28.147]], "sites_fractional": [["W", 0.1013, 0.584, 0.0456], ["S", 0.7687, 0.2512, 0.9895], ["S", 0.7686, 0.2504, 0.1007], ["W", 0.2685, 0.9181, 0.0456], ["S", 0.9338, 0.5841, 0.9901], ["S", 0.9349, 0.5839, 0.1014], ["W", 0.102, 0.0846, 0.0459], ["S", 0.7689, 0.7508, 0.99], ["S", 0.7685, 0.7515, 0.1014], ["W", 0.2684, 0.4179, 0.0456], ["S", 0.936, 0.0845, 0.9896], ["S", 0.9347, 0.0843, 0.1013], ["W", 0.4348, 0.7499, 0.045], ["S", 0.102, 0.4178, 0.9896], ["S", 0.1014, 0.4174, 0.1013], ["W", 0.4352, 0.2509, 0.0456], ["S", 0.1018, 0.9189, 0.9902], ["S", 0.1021, 0.918, 0.1017], ["W", 0.6018, 0.5844, 0.0456], ["S", 0.2686, 0.2511, 0.9901], ["S", 0.2688, 0.2515, 0.1015], ["W", 0.769, 0.9176, 0.0453], ["S", 0.4353, 0.5833, 0.9894], ["S", 0.435, 0.5846, 0.1014], ["W", 0.6017, 0.084, 0.045], ["S", 0.2684, 0.7511, 0.99], ["S", 0.2687, 0.7507, 0.1011], ["W", 0.7681, 0.4172, 0.0455], ["S", 0.4347, 0.0845, 0.9895], ["S", 0.436, 0.0842, 0.1012], ["W", 0.9356, 0.7516, 0.0458], ["S", 0.6014, 0.4176, 0.9898], ["S", 0.6018, 0.4178, 0.1013], ["W", 0.9353, 0.251, 0.0453], ["S", 0.6022, 0.9169, 0.9892], ["S", 0.601, 0.9159, 0.1001], ["O", 0.394, 0.5145, 0.7703], ["Sc", 0.2666, 0.475, 0.2764], ["Si", 0.0974, 0.392, 0.4593], ["Si", 0.0624, 0.7849, 0.4215], ["O", 0.6663, 0.353, 0.425], ["Si", 0.6096, 0.8532, 0.3902], ["N", 0.8649, 0.9753, 0.6409], ["O", 0.0843, 0.442, 0.5881], ["O", 0.7924, 0.4687, 0.2814], ["O", 0.3695, 0.803, 0.6923], ["Si", 0.5507, 0.3844, 0.4049], ["O", 0.5163, 0.5221, 0.8511], ["O", 0.2062, 0.9738, 0.5284], ["O", 0.1999, 0.3421, 0.4339], ["N", 0.1771, 0.7019, 0.7611], ["O", 0.2664, 0.114, 0.3025], ["O", 0.3093, 0.8924, 0.603], ["O", 0.6463, 0.9761, 0.7295], ["Si", 0.3237, 0.8122, 0.7877], ["N", 0.7564, 0.7372, 0.3122], ["O", 0.4197, 0.9773, 0.7612], ["O", 0.9252, 0.883, 0.7449], ["Si", 0.348, 0.8966, 0.3702], ["O", 0.7761, 0.979, 0.2637], ["Si", 0.9325, 0.7799, 0.3235], ["O", 0.021, 0.8902, 0.4536], ["Si", 0.9, 0.8577, 0.6113], ["N", 0.049, 0.6558, 0.453], ["O", 0.2673, 0.8348, 0.2462], ["Si", 0.8069, 0.9142, 0.3104], ["O", 0.2169, 0.2822, 0.869], ["Si", 0.0344, 0.4352, 0.6434], ["Sc", 0.8819, 0.6019, 0.8705], ["O", 0.0685, 0.9187, 0.6077], ["O", 0.6617, 0.3036, 0.2044], ["O", 0.6811, 0.1512, 0.4958], ["Sc", 0.9996, 0.7267, 0.7549], ["O", 0.8661, 0.4291, 0.5315], ["N", 0.0791, 0.7589, 0.8951], ["O", 0.8625, 0.561, 0.7983], ["O", 0.646, 0.7381, 0.7969], ["Si", 0.9322, 0.1439, 0.6212], ["N", 0.9272, 0.5058, 0.6262], ["O", 0.6159, 0.0766, 0.8419], ["O", 0.9645, 0.3618, 0.4283], ["O", 0.2694, 0.3079, 0.5208], ["Si", 0.4762, 0.448, 0.7985], ["O", 0.6579, 0.9377, 0.5327], ["O", 0.8347, 0.1594, 0.58], ["Sc", 0.5059, 0.1461, 0.8145], ["O", 0.4612, 0.5351, 0.2963], ["N", 0.0716, 0.7379, 0.6851], ["Sc", 0.5263, 0.9319, 0.4767], ["O", 0.1149, 0.2483, 0.2895], ["Sc", 0.7651, 0.8835, 0.7045], ["O", 0.539, 0.2662, 0.2884], ["O", 0.5949, 0.7996, 0.875], ["Si", 0.9904, 0.5144, 0.5681], ["O", 0.9351, 0.2061, 0.2138], ["O", 0.863, 0.9878, 0.8191], ["O", 0.3962, 0.2802, 0.8047], ["O", 0.8375, 0.7118, 0.6432], ["O", 0.2285, 0.8979, 0.4031], ["Si", 0.4944, 0.9566, 0.7115], ["N", 0.29, 0.067, 0.8589], ["Si", 0.1732, 0.6775, 0.4917], ["O", 0.7442, 0.2047, 0.2718], ["O", 0.0281, 0.7312, 0.2923], ["Si", 0.1735, 0.7208, 0.2868], ["Si", 0.3042, 0.3057, 0.4638], ["Si", 0.182, 0.8913, 0.8578], ["O", 0.5788, 0.7131, 0.7082], ["O", 0.5715, 0.0941, 0.581], ["O", 0.779, 0.705, 0.8752], ["Si", 0.7371, 0.4556, 0.7616], ["Si", 0.6859, 0.3125, 0.262], ["Si", 0.1184, 0.0951, 0.2874], ["O", 0.0285, 0.0663, 0.5105], ["O", 0.45, 0.7733, 0.7857], ["O", 0.1265, 0.1196, 0.7945], ["Sc", 0.6687, 0.9549, 0.8139], ["O", 0.5094, 0.0669, 0.6707], ["Si", 0.1051, 0.2293, 0.5369], ["Si", 0.1955, 0.6966, 0.7008], ["O", 0.7585, 0.4095, 0.8894], ["Si", 0.0896, 0.2356, 0.2275], ["O", 0.3016, 0.8483, 0.8405], ["O", 0.2181, 0.3841, 0.2129], ["Si", 0.1351, 0.0153, 0.4865], ["O", 0.662, 0.2907, 0.7717], ["O", 0.4651, 0.4065, 0.449], ["O", 0.2707, 0.7649, 0.3349], ["O", 0.6127, 0.4946, 0.7661], ["O", 0.9532, 0.7454, 0.3773], ["O", 0.8324, 0.8196, 0.5581], ["Si", 0.5903, 0.614, 0.3334], ["Si", 0.9137, 0.6223, 0.6622], ["Si", 0.2477, 0.1797, 0.8356], ["O", 0.4815, 0.8936, 0.3997], ["O", 0.1548, 0.5393, 0.6805], ["Si", 0.6403, 0.687, 0.8531], ["Si", 0.777, 0.1086, 0.2361], ["Sc", 0.8067, 0.9019, 0.5033], ["O", 0.7367, 0.9562, 0.3548], ["O", 0.4367, 0.0395, 0.3405], ["O", 0.5349, 0.6996, 0.3677], ["Si", 0.9842, 0.9671, 0.7955], ["O", 0.0798, 0.192, 0.5922], ["O", 0.3335, 0.8165, 0.4906], ["Sc", 0.8159, 0.3655, 0.4657], ["Si", 0.4441, 0.0482, 0.6176], ["O", 0.0247, 0.2909, 0.5067], ["Si", 0.4194, 0.1721, 0.3262], ["O", 0.6644, 0.8685, 0.4448], ["O", 0.964, 0.2689, 0.6599], ["O", 0.1089, 0.6644, 0.5462], ["O", 0.1513, 0.5673, 0.2756], ["O", 0.349, 0.1232, 0.6065], ["O", 0.0485, 0.8638, 0.8171], ["O", 0.619, 0.5181, 0.3696], ["O", 0.4275, 0.2581, 0.3732], ["O", 0.1024, 0.0927, 0.2283], ["Si", 0.6947, 0.0987, 0.549], ["N", 0.9823, 0.9589, 0.3148], ["Si", 0.2197, 0.9694, 0.5858], ["O", 0.2016, 0.5454, 0.4817], ["O", 0.66, 0.0437, 0.1948], ["Si", 0.5085, 0.6774, 0.7591], ["O", 0.8212, 0.5365, 0.7117], ["O", 0.2555, 0.1404, 0.4553], ["H", 0.6286, 0.1075, 0.1844], ["H", 0.6353, 0.3651, 0.1888], ["H", 0.8919, 0.5099, 0.2758], ["H", 0.2201, 0.8596, 0.2226], ["H", 0.6033, 0.8256, 0.9083], ["H", 0.7562, 0.3212, 0.8933], ["H", 0.1375, 0.7352, 0.917], ["H", 0.2687, 0.3128, 0.8983]]}, "definitions": "The barrier for holes is the channel's valence edge less the insulator's, and that for electrons is the insulator's conduction edge less the channel's. By our own rule, the glass's valence edge passes over one filled level for every 20 anions, which in oxides usually puts it 0.2 to 0.7 eV under the highest, and with nitrogen can put it further. Its conduction edge passes over up to as many empty levels that are spread over fewer than ten atoms.", "run_times": ["r²SCAN and HSE06 on the channel in our DFT code, 2 runs (3 to 12 atoms): 22 to 28 s each on 16 vCPUs (AMD EPYC, Intel Xeon).", "melt, quench and vibrations of the glass with PET-MAD, 6 runs (115 atoms): 2,435 to 3,350 s each on 4 vCPUs (AMD EPYC).", "r²SCAN relaxation of the glass in our DFT code, 6 runs (115 atoms): 192 to 335 s each on 16 vCPUs (AMD EPYC, Intel Xeon).", "levels of the glass in our DFT code, once with HSE06 and twice with dielectric-dependent PBE0, 6 runs (115 atoms): 290 to 438 s each on 16 vCPUs (AMD EPYC, Intel Xeon).", "melt and quench of the film with PET-MAD, 16 runs (138 atoms): 1,640 to 3,839 s each on 4 vCPUs (AMD EPYC).", "relaxation of the sheet on the film with PET-MAD and D3, 16 runs (174 atoms): 450 to 1,031 s each on 4 vCPUs (AMD EPYC).", "r²SCAN+rVV10 relaxation of the stack in our DFT code, 16 runs (174 atoms): 57 to 226 s each on 16 vCPUs (AMD EPYC, Intel Xeon)."]}